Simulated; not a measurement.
{"formula": "TiIrSi", "space_group": "Pnma", "property": "Bader charges", "method": {"name": "r²SCAN, with Bader's analysis of the density", "program": "our DFT code", "known_error": "In our tests on over 100 crystals, our DFT code's and VASP's mean charges of an element differed by 0.01 e in the median, and by about 0.3 e at most, in perchlorates, where our DFT code's match a calculation with all the electrons."}, "notes": ["A Bader charge is not an oxidation state: in a salt it's usually smaller, and in an alloy it also counts how the atoms share the space.", "Our own script averages the atoms' charges, and gives any maximum of the density on a bond between two like atoms of a non-metal or metalloid to those atoms.", "Electrons between the atoms, as in an electride, count as an atom's unless the density has a maximum there.", "The values leave out spin–orbit coupling."], "values": {"mean_charges_e": {"Ti": 1.51, "Ir": -2.08, "Si": 0.57}, "mean_basin_volumes_Å3": {"Ti": 9.8, "Ir": 22.0, "Si": 11.5}}, "structure": {"cell": {"a": 6.259, "b": 3.85, "c": 7.199}, "sites": [["Ti", "4c", 0.0229, 0.25, 0.18], ["Ir", "4c", 0.156, 0.25, 0.5621], ["Si", "4c", 0.2726, 0.25, 0.8764]], "relaxed_in": "r²SCAN", "starting_structure": "a calculated one from the Materials Project"}, "ground_state": {"method": "r²SCAN", "program": "our DFT code", "energy_above_hull_meV_per_atom": 0, "magnetic_order": "none"}, "run_times": {"this_property": ["Our DFT code, r²SCAN single point with Bader charges (12 atoms, 540 k-points): 27 s on 16 vCPUs (AMD EPYC)."]}}